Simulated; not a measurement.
{"property": "migration barrier, by several methods", "host": "Si2N2O", "host_structure": "orthorhombic", "defect": "interstitial Co", "charge": 0, "unpaired_electrons": 1, "definition": "The highest point of the lowest path that was found on which the guest can travel without end in at least one direction, counted from the defect's lowest form (a form is a relaxed local minimum), at a fixed charge and spin. As for diffusion in equilibrium, the path needn't pass through that form, though a guest that starts there has to get out of it first. The guest may take a host atom's site while that atom stays beside it (within 3.3 Å for the lowest form, unless the path has a lower one, and about 4.7 Å on the way, or 0.3 Å more in the larger cell). It leaves out the energy to form the defect, and any trapping at others. That path is r²SCAN's, for travel along [0 0 1]. A rough first look in r²SCAN tried the charges +3, +2, +1 and 0, and set aside +3, for which it had no lowest form that held its carriers. This one was taken as the lowest of the rest over part of the gap. It needn't be the stable one at a given Fermi level.", "in_every_method": "The structures are r²SCAN's, in fixed supercells on the host's r²SCAN lattice, and the other methods' values are at those. A method shares the doubts of those that it builds on. There is no zero-point, thermal or spin–orbit term, and the two functionals have no added dispersion term. The number of unpaired electrons is held.", "check_against_measurements": "The only measured barriers of interstitials in oxides were of H, Li and He in TiO₂, SnO₂ and In₂O₃. The methods agreed far better with each other than with those. The search can miss a lower form or path, which no later method would mend, and a measured barrier can include trapping or be along a harder direction.", "methods": [{"method": "r²SCAN", "program": "dft", "how": "Plane-wave PAW DFT, on the host's r²SCAN lattice, with the supercell fixed and all atoms free. Forms were relaxed from many starts and joined by climbing-image elastic bands, in r²SCAN at 420 eV, in 80 sites with one mean-value k-point. The search then went on from its low forms and hops in 240 sites with the Γ point. In all it took 189 relaxations and 128 bands in r²SCAN. r²SCAN's barrier is from single points on the deciding structures, at 520 eV with one mean-value k-point. Those runs were made earlier, and aren't among the times below.", "known_error": "It missed 5 measured barriers in oxides by 0.42 eV on average (at worst 1.16 too low).", "barrier_eV": 0.64}, {"method": "HSE06", "program": "dft", "how": "r²SCAN's value, plus the change from r²SCAN to HSE06 in self-consistent single points, in 80 sites at 520 eV with one mean-value k-point.", "known_error": "It missed 5 measured barriers in oxides by 0.44 eV on average (at worst 1.17 too low).", "barrier_eV": 0.52}, {"method": "RPA+ on r²SCAN's orbitals", "program": "dft", "how": "r²SCAN's value, plus the change from r²SCAN to exact exchange with random-phase correlation and a local short-range correction, evaluated once on r²SCAN's orbitals. That is for the whole cell of 80 sites at 500 eV, without the cores' correlation, at the one k-point (½, ½, 0).", "known_error": "It missed 5 measured barriers in oxides by 0.47 eV on average (at worst 1.16 too low). Another k-point moved its change by up to 0.24 eV in a test with a small gap, and by 0.03 or less in four others.", "barrier_eV": 0.55, "each_run_with_its_scf": ["15.1 minutes on 32 vCPUs, with 20 GiB", "11.7 minutes on 32 vCPUs, with 20 GiB"]}, {"method": "RPA+ on HSE06's orbitals", "program": "dft", "how": "HSE06's value, plus the change from HSE06 to exact exchange with random-phase correlation and a local short-range correction, evaluated once on HSE06's orbitals. That is for the whole cell of 80 sites at 500 eV, without the cores' correlation, at the one k-point (½, ½, 0).", "known_error": "It missed 5 measured barriers in oxides by 0.47 eV on average (at worst 1.16 too low). Other k-points moved its change by up to 0.05 eV in five hops in Si and Ge.", "barrier_eV": 0.55, "each_run_with_its_scf": ["16.1 minutes on 32 vCPUs, with 30 GiB", "15.4 minutes on 32 vCPUs, with 30 GiB"]}, {"method": "CCSD(T) embedded in RPA+", "program": "dft", "how": "The value in RPA+ on HSE06's orbitals, plus the change when coupled cluster with singles, doubles and perturbative triples replaces it for 49 electrons on and around 1 Co, 2 O and 2 N, in the same cell and at the same k-point. It keeps about 8 to 11 virtual natural orbitals for each occupied one, with an MP2 correction for more. The rest of the crystal stays in RPA+.", "known_error": "It missed 5 measured barriers in oxides by 0.46 eV on average (at worst 1.13 too low). A larger region or more virtual orbitals moved it by up to 0.03 eV in five simple closed-shell hops.", "doubts": ["Some of these results are doubtful; see the notes after them."], "barrier_eV": 0.68, "each_run_with_its_scf_and_rpa": ["43.7 minutes on 60 vCPUs, with 60 GiB", "58.5 minutes on 60 vCPUs, with 64 GiB"], "notes_on_the_results": {"doubts": ["The region's orbitals weren't clearly set apart from the rest in both structures, so the two regions may not be alike.", "The program warned of embedding_open_shell_cut, as given below."]}}], "warnings_in_those_runs": {"correlation_precision": "With these settings, the correlated method runs partly below double precision.", "embedding_open_shell_cut": "Energy differences, such as spin gaps, can be wrong by several tenths of an eV."}, "structures": {"about": "r²SCAN's places in the smaller cell, in Å, of the atoms near the change, at the minimum and then at the saddle, where like atoms are paired by nearness. The saddle needn't lie beside the minimum, so the arrows needn't show a single hop, and an atom's periodic image may be nearer to the guest than the place that is shown. A star marks CCSD(T)'s region.", "unit_cell_ang": [[8.884, 0.0, 0.0], [0.0, 5.501, 0.0], [0.0, 0.0, 4.856]], "supercell_ang": [[8.884, -5.501, 0.0], [8.884, 5.501, 0.0], [0.0, -5.501, 9.712]], "atoms": ["Co* 0.00 0.00 0.00 → -0.24 -1.47 0.52", "O* 0.00 -3.31 -0.13 → 0.06 -3.31 -0.26", "N* 1.89 0.31 -0.63 → 1.95 0.32 -0.65", "N* -1.89 0.31 -0.63 → -1.87 0.28 -0.59", "O* 0.00 -0.21 2.23 → -0.04 -0.21 2.22", "Si 1.39 1.91 0.16 → 1.58 1.84 0.10", "Si -1.39 1.91 0.16 → -1.56 1.83 0.13", "Si -1.57 -3.67 0.12 → -1.56 -3.54 0.17", "O 0.00 -0.17 -2.56 → 0.00 -0.19 -2.58", "Si -2.89 -0.92 0.12 → -2.83 -0.98 0.16", "N -2.53 -1.06 1.80 → -2.64 -1.04 1.89", "O 0.00 2.83 0.00 → 0.01 2.18 -0.14", "Si -1.59 0.18 -2.34 → -1.57 0.15 -2.30", "Si 1.59 0.18 -2.34 → 1.56 0.16 -2.32", "N -2.51 -2.43 -0.64 → -2.68 -2.50 -0.65", "Si 1.57 -3.67 0.12 → 1.64 -3.67 0.08", "Si -1.58 0.18 2.53 → -1.63 0.17 2.57", "Si 1.58 0.18 2.53 → 1.55 0.17 2.53", "Si 2.89 -0.92 0.12 → 2.90 -0.91 0.11", "N 2.52 -1.06 1.80 → 2.50 -1.06 1.78", "N 1.91 1.71 1.81 → 1.91 1.69 1.78", "N -1.91 1.71 1.81 → -1.93 1.69 1.81", "N -1.94 -3.81 1.79 → -1.96 -3.81 1.84", "N 2.51 -2.43 -0.64 → 2.58 -2.44 -0.65"]}, "run_times": ["r²SCAN single point, in the DFT code, 2 runs (81 atoms): 17 to 18 s each on 16 vCPUs (AMD EPYC).", "HSE06 single point, in the DFT code, 2 runs (81 atoms): 65 to 120 s each on 16 vCPUs (AMD EPYC).", "RPA+ single point on r²SCAN's orbitals, in the DFT code, 2 runs (81 atoms): 701 to 908 s each on 32 vCPUs (AMD EPYC).", "RPA+ single point on HSE06's orbitals, in the DFT code, 2 runs (81 atoms): 926 to 967 s each on 32 vCPUs (AMD EPYC).", "CCSD(T) within RPA+ single point on HSE06's orbitals, in the DFT code, 4 runs (81 atoms): 2,555 to 3,580 s each on 60 vCPUs (Intel Xeon)."]}